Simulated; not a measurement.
{"formula": "Pt12AlSn3", "space_group": "P4/mmm", "property": "Mössbauer parameters", "of": {"nucleus": "119Sn"}, "method": {"name": "r²SCAN", "program": "dft", "known_error": "In our tests its isomer shifts missed 27 measured ones by 0.12 mm/s on average, and its splittings were typically a quarter off, and too large for tin(II)."}, "notes": ["The parameters are for atoms at rest. Velocities are for the γ ray of 23.87 keV. The splitting has the sign of eQVzz, for the excited level's tabulated quadrupole moment Q of −132 mb (Stone, IAEA, INDC(NDS)-0833, 2021). A site's number counts its element's sites in the structure's order.", "The isomer shift is against CaSnO₃ or SnO₂, from the density at the nucleus by a straight line that is fitted to the measured shifts of 27 sites. How well it ranks similar crystals hasn't been tested.", "Spin–orbit coupling is left out, which can move the gradients at and beside Pt and Sn. In our tests it moved some heavy elements' by next to nothing, and Bi's in Bi₂Se₃ by over half."], "values": {"sites": {"Sn1": {"isomer_shift_mm_per_s": 1.41, "quadrupole_splitting_mm_per_s": -0.07, "Vzz_1e21_V_per_m2": 0.81, "asymmetry": 0, "Vzz_axis": "along c"}, "Sn2": {"isomer_shift_mm_per_s": 1.45, "quadrupole_splitting_mm_per_s": -0.11, "Vzz_1e21_V_per_m2": 1.35, "asymmetry": 0, "Vzz_axis": "along c"}}, "mean_isomer_shift_mm_per_s": 1.44}, "structure": {"cell": {"a": 3.991, "c": 15.978}, "sites": [["Pt", "1a", 0, 0, 0], ["Pt", "1b", 0, 0, 0.5], ["Pt", "2g", 0, 0, 0.2461], ["Pt", "4i", 0, 0.5, 0.1172], ["Pt", "4i", 0, 0.5, 0.3728], ["Al", "1c", 0.5, 0.5, 0], ["Sn", "1d", 0.5, 0.5, 0.5], ["Sn", "2h", 0.5, 0.5, 0.2439]], "relaxed_in": "r²SCAN", "starting_structure": "a calculated one from the Alexandria database"}, "ground_state": {"method": "r²SCAN", "program": "dft", "energy_above_hull_meV_per_atom": 0, "magnetic_order": "none"}, "notes_on_the_results": {"notes": ["By Löwdin's projections, Sn1's valence shell holds 1.45 s and 2.56 p electrons, of which the p orbital along the axis of Vzz holds 0.85 electrons, and the two across it 0.85 each on average; Sn2's valence shell holds 1.45 s and 2.57 p electrons, of which the p orbital along the axis of Vzz holds 0.85 electrons, and the two across it 0.86 each on average. These counts move charge from anions to cations, so they compare only between sites with like neighbours, and to about 0.03 electron. In our tests an imbalance of under 0.2 electron followed the gradient poorly. In a few test crystals an s electron was worth about +3.6 mm/s of shift, and a p electron −0.4.", "The remaining notes are on the crystal's structure and ground state.", "Spin–orbit coupling takes the ground state's density of states at the Fermi level from 0.34 to 0.42 per eV per atom."]}, "run_times": {"this_property": ["r²SCAN single point with electric field gradients (16 atoms, 726 k-points): 15 s on 16 vCPUs (AMD EPYC).", "r²SCAN single point with electric field gradients (16 atoms, 324 k-points): 28 s on 4 vCPUs (AMD EPYC).", "r²SCAN single point (16 atoms, 864 k-points): 25 s on 16 vCPUs (AMD EPYC).", "Together these used 13 vCPU-minutes."]}}